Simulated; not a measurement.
{"formula": "Ga2Se3", "space_group": "Cc", "property": "point defect", "of": {"defect": "interstitial Ga"}, "method": {"name": "DD-RSH-CAM supercell at one k-point, with the atoms held where r²SCAN left them after a search in PBEsol, and corrected for its size", "program": "VASP 6.6.1, with our DFT code for the band gap and the permittivities, and pydefect 0.10.1 for the correction", "known_error": "This sort of defect wasn't checked systematically, but donors' levels deeper than 0.1 eV were 0.4 eV from measured ones on average, and anion vacancies' 0.2 eV."}, "notes": ["Charges from +3 to −1 were calculated, in a supercell of 50 atoms whose images lie 10.9 Å apart. There, at one mean-value k-point, away from Γ, VASP relaxed 16 defect structures with PBEsol, and then, with r²SCAN, the best at each charge that the defect held. A relaxation stops, often at its first step in the second functional, once it is predicted to gain under 4 meV more in the first or 8 meV in the second, and that gain is counted. One that runs out of steps may have up to 50 meV left. The size correction (after Kumagai and Oba) uses a static permittivity of 9.5 to 12.0 by axis.", "Only its likeliest places were calculated, so a lower one may have been missed. Only the nearest neighbours are listed, so longer bonds may be left out.", "The remaining notes are on the crystal's structure and ground state.", "The gap in r²SCAN is typically 20 to 30% too narrow, by our tests."], "caution": "The crystal's structure or ground state is in some doubt; see the notes after the results.", "structure": {"cell": {"a": 6.727, "b": 11.829, "c": 6.696, "beta": 108.6}, "sites": [["Ga", "4a", 0, 0.085, 0], ["Ga", "4a", 0.032, 0.2514, 0.5036], ["Se", "4a", 0.1342, 0.4146, 0.3631], ["Se", "4a", 0.145, 0.2565, 0.8898], ["Se", "4a", 0.1617, 0.0782, 0.3849]], "relaxed_in": "r²SCAN", "starting_structure": "a measured one from the Crystallography Open Database"}, "values": {"host_band_gap_eV": 2.52, "stable_charges": [3, 1, -1], "further_charges_may_be_stable": true, "transition_levels": [{"charges": "+3/+1", "above_valence_band_eV": 1.29, "below_conduction_band_eV": 1.23}, {"charges": "+1/-1", "above_valence_band_eV": 2.35, "below_conduction_band_eV": 0.17}]}, "ground_state": {"method": "r²SCAN", "program": "our DFT code", "energy_above_hull_meV_per_atom": 0, "magnetic_order": "none"}, "notes_on_the_results": {"notes": ["VASP then ran DD-RSH-CAM on five of the defect's structures and on the perfect cell, with the atoms held. Those are the states that were stable in r²SCAN or might become so, and the hybrid hasn't tested any other charge. The valence-band top is the perfect cell's highest level, moved by r²SCAN's step from its k-point to the true top, and the gap of 2.5 eV is DD-RSH-CAM's by our DFT code. DD-RSH-CAM's share of exact exchange falls from 100% at short range to 14% at long range, which is the inverse of the crystal's electronic permittivity, and is half way between at 0.4 Å.", "As the Fermi level rises through the gap, the defect's charge goes from +3 to +1, then −1. (+3/+1) lies 1.29 eV above the valence-band top and 1.23 eV below the conduction-band bottom. It takes more than one electron at once (negative U), and there the charge +2 lies 0.21 eV higher. (+1/−1) lies 2.35 eV above the valence-band top and 0.17 eV below the conduction-band bottom. It takes more than one electron at once, but there the charge 0 lies 0.02 eV higher, so near that a negative U isn't shown.", "Counting from the valence-band top, the study from r²SCAN's energies, in HSE06's gap of 2.1 eV, has (+3/+1) at 0.99 eV; (+1/0) at 1.87 eV; (0/−1) at 1.98 eV. That puts (+3/+1) 1.12 eV, (+1/0) 0.24 eV and (0/−1) 0.13 eV below HSE06's conduction-band bottom.", "At a charge of +3, it has 4 Se at 2.41 to 2.47 Å. At a charge of +1, it has 5 Se at 2.52 to 2.96 Å and 1 Ga at 2.92 Å. At a charge of −1, it has 1 Ga at 2.47 Å and 3 Se at 2.48 to 2.68 Å, and one Se atom has moved 0.8 Å away from it.", "The remaining notes are on the crystal's structure and ground state.", "Only estimates put some other structures of this formula higher, so one may still be lower. They rest partly on a stored DFT result in VASP's r²SCAN, shifted by a fit to the scale of our DFT code's r²SCAN, and partly on a structure that a learned potential relaxed, and DFT didn't."]}, "run_times": {"this_property": ["Our DFT code, r²SCAN DFPT permittivity and Born charges with their ground state (10 atoms, 4×4×4 k-mesh, 6×6×6 k-mesh for the density and further k-points of its own for the field's response): 11 min on 4 vCPUs (Intel Xeon Platinum 8175M).", "Our DFT code, RPA@r²SCAN dielectric matrix at one q-point with its ground state (10 atoms, 3 k-points, 1,053 empty bands, 150 eV screening cutoff): 19 s on 16 vCPUs (AMD EPYC).", "Our DFT code, DD-RSH-CAM single point (10 atoms, 36 k-points): 92 s on 16 vCPUs (AMD EPYC).", "Our DFT code, DD-RSH-CAM's screened stand-in single point with band energies (10 atoms, 36 k-points, bands at 1 k-point): 83 s on 16 vCPUs (AMD EPYC).", "Our DFT code, r²SCAN single point (10 atoms, 36 k-points): 5 s on 4 vCPUs (AMD EPYC 9R05).", "Our DFT code, HSE06 single point with band energies (10 atoms, 36 k-points, bands at 1 k-point): 69 s on 16 vCPUs (AMD EPYC).", "Our DFT code, r²SCAN single point with band energies (10 atoms, 80 k-points, bands at 4 k-points): 47 s on 4 vCPUs (Intel Xeon).", "Our DFT code, r²SCAN DFPT Γ-point phonons, permittivity and Born charges with their ground state (10 atoms, 4×4×4 k-mesh, 6×6×6 k-mesh for the density and further k-points of its own for the field's response): 2.1 min on 16 vCPUs (AMD EPYC).", "pydefect, finite-size charge corrections, 22 runs: 2 to 4 s each on 4 vCPUs, summing to 55 s.", "Its runs, timed or not, include those on the perfect crystal, and the semilocal search for the defect's structures."]}}